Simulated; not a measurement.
{"formula": "LaAl4", "space_group": "I4/mmm", "property": "surface energy and work function", "of": {"face": "(0 0 1)", "termination": "half a plane of La, with Al at 1.28 Å beneath it as cut"}, "method": {"name": "r²SCAN on a slab", "program": "dft", "known_error": "In our r²SCAN tests, work functions were 0.2 eV too low on average and up to 0.7 (37 faces of 16 crystals), and five elements' mean surface energies within 21% of measurement; compounds' are untested."}, "notes": ["The surface stress is rough: in our test on one face of a metal, it went from 0.8 to 1.9 N/m with the mesh and the thickness.", "The cut leaves half of one plane on each side, and a face that ends in a whole plane can have very different values.", "The cut breaks 42.0 La–Al (3.34 to 3.54 Å) and 5.2 Al–Al (2.57 Å) bonds per nm², for the two new faces together.", "The slab is bare and stoichiometric. A learned potential (PET-OMat) chose its cut and starting positions, from which r²SCAN relaxed it. A reconstruction may have been missed, and no other thickness was tried."], "values": {"surface_energy_J_per_m2": 1.04, "work_function_eV": 2.99, "tensile_surface_stress_averaged_over_directions_N_per_m": 0.7, "outer_atoms_move_out_from_slab_middle_A": {"La": -0.46}}, "structure": {"cell": {"a": 4.366, "c": 11.133}, "sites": [["La", "2a", 0, 0, 0], ["Al", "4d", 0, 0.5, 0.25], ["Al", "4e", 0, 0, 0.3846]], "relaxed_in": "r²SCAN", "starting_structure": "a calculated one from the Materials Project", "slab": {"atoms": 30, "thickness_A": 16.7, "surface_cell": {"a": 4.37, "b": 8.73, "gamma": 90.0}}}, "ground_state": {"method": "r²SCAN", "program": "dft", "energy_above_hull_meV_per_atom": 5, "magnetic_order": "none"}, "run_times": {"this_property": ["The learned potential PET-OMat, first guess at the structure, which DFT may not use (5 atoms): 15 s on 4 vCPUs (Intel Xeon).", "The learned potential PET-OMat, screening and relaxations of candidate slabs, 3 runs (at most 112 atoms): from 22 s (1 face) to 1.9 min (12 faces) on 16 vCPUs, summing to 3.3 min.", "r²SCAN relaxation in a fixed cell, 4 runs (cell with vacuum): from 31 s (30 atoms, 45 k-points, 4 steps) to 1.9 min (40 atoms, 36 k-points, 5 steps) on 16 vCPUs (Intel Xeon), summing to 3.9 min.", "r²SCAN single point, 6 runs: from 14 s (10 atoms, 1,040 k-points) to 2.0 min (40 atoms, 65 k-points, cell with vacuum) on 16 vCPUs, summing to 4.0 min.", "r²SCAN single point, 2 runs (5 atoms): 31 s (2,704 k-points) and 39 s (2,025 k-points) on 4 vCPUs (AMD EPYC).", "Together these used 3.1 vCPU-hours.", "These runs were for 4 cuts of its faces together."]}}